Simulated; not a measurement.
{"formula": "Y8Ga3Te4S", "space_group": "R-3m", "property": "electric field gradients and quadrupole couplings", "method": {"name": "r²SCAN+rVV10", "program": "dft", "known_error": "In our tests on 74 crystals, 83 quadrupole couplings of various elements lay typically 10% from the measured ones, and within 25% four times in five, though small ones can be far off."}, "notes": ["The gradients are for atoms at rest. Vzz is the tensor's principal value of largest size. A coupling is the size of eQVzz/h, for the isotope's tabulated quadrupole moment Q (Stone, IAEA, INDC(NDS)-0833, 2021). A site's number counts its element's sites in the structure's order.", "Spin–orbit coupling is left out, which can move the gradients at and beside Te. In our tests it moved some heavy elements' by next to nothing, and Bi's in Bi₂Se₃ by over half."], "caution": "Some of these results are doubtful; see the notes after them.", "values": {"sites": {"Y1": {"Vzz_1e21_V_per_m2": -0.81, "asymmetry": 0.0}, "Y2": {"Vzz_1e21_V_per_m2": 4.45, "asymmetry": 0.08}, "Ga": {"Vzz_1e21_V_per_m2": 7.17, "asymmetry": 0.47, "Vzz_axis": "at right angles to c", "isotope": "69Ga", "quadrupole_coupling_size_MHz": 29.6, "highest_NQR_line_MHz": 15.4}, "Te1": {"Vzz_1e21_V_per_m2": 1.93, "asymmetry": 0.0}, "Te2": {"Vzz_1e21_V_per_m2": 6.31, "asymmetry": 0.36}, "S": {"Vzz_1e21_V_per_m2": 1.55, "asymmetry": 0.0, "isotope": "33S", "quadrupole_coupling_size_MHz": 2.6, "highest_NQR_line_MHz": 1.3}}}, "structure": {"cell": {"a": 8.312, "c": 21.535}, "sites": [["Y", "6c", 0, 0, 0.2437], ["Y", "18h", 0.1671, 0.8329, 0.574], ["Ga", "9d", 0.5, 0, 0.5], ["Te", "3a", 0, 0, 0], ["Te", "9e", 0.5, 0, 0], ["S", "3b", 0, 0, 0.5]], "relaxed_in": "r²SCAN+rVV10", "starting_structure": "a calculated one from the Alexandria database"}, "ground_state": {"method": "r²SCAN+rVV10", "program": "dft", "energy_above_hull_meV_per_atom": 45, "magnetic_order": "none"}, "notes_on_the_results": {"notes": ["By Löwdin's projections, Ga's p orbital along the axis of Vzz holds 0.79 electrons, and the two across it 0.96 each on average. These counts move charge from anions to cations, so they compare only between sites with like neighbours, and to about 0.03 electron. In our tests an imbalance of under 0.2 electron followed the gradient poorly.", "At Y1, Y2, Te1, Te2 and S, a coarser mesh of k-points may change the gradient by up to a quarter, or by 0.04 × 10²¹ V/m² where it is small."]}, "run_times": {"this_property": ["r²SCAN+rVV10 single point with electric field gradients, 2 runs (16 atoms): 11 s (6×6×6 k-mesh) and 17 s (448 k-points) on 16 vCPUs (AMD EPYC).", "r²SCAN+rVV10 single point (16 atoms, 8×8×8 k-mesh): 26 s on 16 vCPUs (Intel Xeon).", "Together these used 14 vCPU-minutes."]}}